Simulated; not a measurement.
{"formula": "RbAuSe", "space_group": "Cmcm", "property": "point defect", "of": {"defect": "N on Se's site"}, "method": {"name": "r²SCAN+rVV10 supercell at one k-point, searched from several starting structures in PBEsol, corrected for its size, and set against HSE06's band edges", "program": "VASP 6.6.1, with our DFT code for the band edges and the permittivity, our DFT code for the search for higher spins, and pydefect 0.10.1 for the correction", "known_error": "Twenty-four acceptors' levels were 0.26 eV from measured ones on average, and mostly too deep; formation energies were 0.5 eV off for Schottky and Frenkel pairs, nearly all in halides, and a like calculation of neutral oxygen vacancies was 0.8 eV off."}, "notes": ["Charges from +1 to −1 were calculated, in a supercell of 48 atoms whose images lie 12.6 Å apart. There, at one mean-value k-point, away from Γ, VASP relaxed eight defect structures with PBEsol, and then, with r²SCAN+rVV10, the best at each charge that the defect held. A relaxation stops, often at its first step in the second functional, once it is predicted to gain under 4 meV more in the first or 8 meV in the second, and that gain is counted. One that runs out of steps may have up to 50 meV left. The size correction (after Kumagai and Oba) uses a static permittivity of 5.3 to 9.5 by axis.", "N₂ is taken as no richer than at 1000 K and 1 bar, and all else is at 0 K.", "The remaining notes are on the crystal's structure and ground state.", "The gap in r²SCAN+rVV10 is typically 20 to 30% too narrow, by our tests.", "With spin–orbit coupling a gap in r²SCAN+rVV10 is usually too narrow, so it needn't be nearer the real one than the gap without."], "caution": "Some of these results are doubtful; see the notes after them.", "structure": {"cell": {"a": 6.719, "b": 8.348, "c": 6.688}, "sites": [["Rb", "4c", 0, 0.3686, 0.25], ["Au", "4a", 0, 0, 0], ["Se", "4c", 0, 0.788, 0.25]], "relaxed_in": "r²SCAN+rVV10", "starting_structure": "a measured one from the Crystallography Open Database"}, "values": {"host_band_gap_eV": 2.66, "stable_charges": null, "transition_levels": [{"charges": "0/-1", "above_valence_band_eV": 1.69, "below_conduction_band_eV": 0.96}], "formation_energy_with_fermi_level_at_valence_band_top_eV": {"0": 3.53, "-1": 5.22}, "formation_energy_with_fermi_level_in_mid_gap_eV": 3.53, "growth_for_these_energies": {"favours_the_defect": "most", "chemical_potentials_from_elements_at_0_K_eV": {"N": -1.03, "Se": -0.83}, "in_equilibrium_with": ["elemental Au", "N₂ gas at 1000 K and 1 bar", "solid Rb₃AuSe₂ (structure by analogy)"]}, "unpaired_electrons": {"0": 1, "-1": 0}, "capture_of_a_carrier": {"charge_before": -1, "captures": "hole", "zero_phonon_line_eV": 1.69, "relaxation_energy_eV": 0.3, "mean_phonon_energy_meV": 17, "huang_rhys_factor": null, "classical_barrier_to_nonradiative_capture_eV": null, "emission_peak_if_radiative_eV": 1.4, "emission_width_at_300_K_eV": 0.3}}, "ground_state": {"method": "r²SCAN+rVV10", "program": "our DFT code", "energy_above_hull_meV_per_atom": 0, "magnetic_order": "none"}, "notes_on_the_results": {"notes": ["Aligned by the mean electrostatic potential, HSE06's valence-band top lies 0.37 eV below r²SCAN+rVV10's, and its conduction-band bottom 0.19 eV above r²SCAN+rVV10's, whose gap is 2.10 eV with the supercell's settings. These values leave out spin–orbit coupling, which narrows the ground state's gap by 0.10 eV. Unless it is said below, a deep level stays put while those edges move, so its depth changes by that edge's shift.", "It isn't known whether the defect can turn positive.", "At a charge of −1, it has 2 Au at 2.03 Å and 2 Rb at 3.08 Å, where Se had 2 Au at 2.43 Å and 2 Rb at 3.43 Å, and lies 0.3 Å off the site. At a charge of 0, with one unpaired electron and 70% of the atoms' spin on one N, it has 2 Au at 2.00 Å and 2 Rb at 3.17 Å, where Se had 2 Au at 2.43 Å and 2 Rb at 3.43 Å, and lies 0.4 Å off the site.", "Where a closed shell's last filled and first empty orbitals lay close in energy and were at least partly localised, our DFT code relaxed it in r²SCAN+rVV10 both without spin and as a triplet. For the charge of +1, where they lay 0.09 eV apart, the triplet puts a hole into the valence band, and so isn't counted as a state of the defect; its total energy is 0.13 eV lower than the closed shell's. With the true, wider gap the defect might hold such a triplet, so the spin at +1 is unsure in r²SCAN+rVV10. No state with opposed spins and no net moment was sought.", "At a charge of −1 the defect can capture a hole from the valence-band top, which frees 1.69 eV. The atoms then move, by 3.9 amu^½ Å in mass-weighted distance, and give 0.30 eV to phonons, so the emission peaks at 1.40 eV. Of that relaxation, 0.15 eV is the correction for the cell's size, mostly for the ions' polarisation beyond it. The motion and its forces are only those within the cell. By the forces that set off that motion, the phonons' mean energy is 17 meV. That makes the band 0.17 eV wide at half its height in the cold, and 0.30 eV at 300 K. The classical barrier to capture and the Huang–Rhys factor are too sensitive to the small forces that were left on the initial structure to be given. Any error in HSE06's gap passes into these energies. Stiff modes rule the phonons' mean energy, so a Huang–Rhys factor made from it would be a lower bound. In our tests in GaN, this method's emission peaks were 0.15 to 0.9 eV too low.", "At a charge of +1 at least one starting structure didn't settle, or rearranged the whole cell, and is left out.", "This method gives each carrier all of its band edge's move from r²SCAN to HSE06, or none of it, though a carrier may really take a part. Carriers that several atoms near the defect share are given none, which may leave the calculated state too low at a charge of +1. So the energy at a charge of +1 turns on that, and isn't settled.", "Only the nearest neighbours are listed, so longer bonds may be left out. HSE06 often makes so wide a gap too narrow, by a few tenths of an eV or, in the widest, by over 2 eV, so levels may lie further from one edge or both than is given, and one just inside the true gap may be missed. The edges' error also passes into the formation energies of charged states, and of those with a shallow or localised carrier.", "With two or more holes, this defect may have a lower structure than the search found, since the atoms around it can then bond or move in more ways than were tried. So the values that this is likeliest to change aren't given, and the others are for the structures that were found."]}, "run_times": {"this_property": ["Our DFT code, r²SCAN single point, 2 runs (6 atoms): 6 s (60 k-points) and 6 s (192 k-points) on 4 vCPUs (AMD EPYC).", "Our DFT code, r²SCAN single point with band energies, 4 runs (6 atoms, 60 k-points): from 6 s to 8 s (both of those: bands at 16 k-points) on 4 vCPUs (AMD EPYC), summing to 29 s.", "Our DFT code, HSE06 single point with band energies (6 atoms, 64 k-points, bands at 3 k-points): 50 s on 16 vCPUs (AMD EPYC).", "Our DFT code, r²SCAN single point with band energies (6 atoms, 108 k-points, bands at 4 k-points): 8 s on 4 vCPUs (AMD EPYC).", "Our DFT code, r²SCAN DFPT Γ-point phonons, permittivity and Born charges with their ground state (6 atoms, 72 k-points, further k-points of its own for the field's response): 24 s on 16 vCPUs (AMD EPYC).", "pydefect, finite-size charge corrections, 9 runs: 3 s each on 4 vCPUs (AMD EPYC), summing to 27 s.", "Our DFT code, r²SCAN+rVV10 relaxation of a supercell's atoms, to compare its spins, 2 runs (48 atoms, 1 k-point): 82 s (2 steps) and 3.7 min (spin-polarised, 3 steps) on 4 vCPUs (Intel Xeon).", "Its runs, timed or not, include those on the perfect crystal, and any on an element, but not those behind its hull of competing phases."]}}